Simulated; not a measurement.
{"material": "amorphous SiO₂/largely crystalline HfO₂ with an oxide layer of 50% V and 50% W", "family": "dipole layers between amorphous silica and largely crystalline hafnia", "design": {"dopant": "V", "codopant": "W", "share": 50}, "added_cations_1e14_per_cm2": {"V": 3.63, "W": 3.63}, "method": "Learned potentials made this structure. NEP89 quenched the two films, and PET-MAD relaxed them, and then, with every mass set to 25 u, melted the middle of the stack at 5000 K, held it at 3200 K for 4.5 ps, cooled it to 1400 K in 9 ps and then to 100 K, and relaxed it. r²SCAN at 500 eV (PAW, Γ point, dipole correction) then relaxed it for up to 12 steps, towards 0.12 eV/Å. Atoms tagged 0 stayed where the potentials put them, and those tagged 2 moved as one body. The undoped stacks' and crystalline oxides' values were calculated beforehand in the DFT code, with the same PAW files. A threshold shift is the vacuum step of a blank, which is the same stack with a layer of HfO₂, less this stack's. Each film's order is measured by the strongest Bragg peak of its outermost 12 cations, which is 1 in a perfect crystal. With only that many atoms, even a glass has a sizeable peak by chance. They are mostly atoms that are held during the melt, so either film can be less ordered nearer the layer. A cell counts only if a chain of bonds to oxygen joins the silica to the hafnia. By our own rule, a bond is within 1.25 times the sum of two covalent radii, or 3.1 Å for Ag, Cd, Hg, Tl, Pb, Bi and Po. This test wasn't applied to the blank's cells, or to those of the check against measurements.", "check_against_measurements": "This method missed its check: for six elements, differences between mean shifts were 0.32 V off, where 0.25 was allowed and predicting no change gives 0.44. That supports a large change's direction, and not its size. The other quantities are unchecked. No measured shift was compared for V. No measured shift was compared for W.", "limits": "There is no silicon channel, gate metal or fixed charge, and the layer was put at the interface by hand. The potentials have no explicit long-range electrostatics. PET-MAD's energies favour large dipoles more than r²SCAN's do, so it probably exaggerates differences between layers. The slab's free faces can set its gap. The melt's height is fixed by an assumed volume for each oxide, which the added thickness mostly repeats.", "zero_of_the_shifts": "The blank only adds HfO₂ to HfO₂, which should shift nothing, yet its vacuum step lies 0.26 ± 0.05 V from that of the stack with no layer, for an unknown cause. So the zero of these shifts is unsure by about that much, and those from the blank were mostly more negative than the measured ones. This layer's mean shift is negative from the blank and positive from the stack with no layer, so the calculation doesn't show which way it moves a threshold.", "threshold_shift_of_all_cells_V": {"mean": -0.227, "standard_error": 0.069, "cells": 107, "mean_from_the_stack_with_no_layer": 0.031}, "r2SCAN": {"vacuum_step_hafnia_less_silica_eV": -1.351, "slab_gap_eV": 1.945, "highest_filled_state_shares": {"O": 0.97, "Si": 0.0, "Hf": 0.01, "V": 0.01, "W": 0.02}, "lowest_empty_state_shares": {"O": 0.22, "Si": 0.0, "Hf": 0.03, "V": 0.75, "W": 0.0}, "threshold_shift_V": -0.503, "largest_force_left_eV_per_angstrom": 0.11, "dopants": {"V": {"effective_coordination_number": 3.98, "oxygen_bond_angstrom": 1.739, "share_of_its_oxygens_on_Si": 0.06, "share_of_its_oxygens_on_Hf": 0.82}, "W": {"effective_coordination_number": 4.39, "oxygen_bond_angstrom": 1.823, "share_of_its_oxygens_on_Si": 0.17, "share_of_its_oxygens_on_Hf": 0.56}}, "strongest_Bragg_peak_of_the_outermost": {"Hf": 1.0, "Si": 0.56}, "fewest_bonds_to_cut_to_part_the_films": 4, "Si_O_Si_bridges": 47, "oxygens_on_one_Si": 3, "O_O_bonds": 0}, "structure_from_the_learned_potentials": {"cell_angstrom": [10.5, 10.5, 30.0], "elements": "O O O O O O O O O O Si O O Si O Si O Si Si Si O O Si O Si Si O O O O O O O O O Si Si Si Si O O O O Si Si Si Si O O O O O O Si O Si Si Si O Si Si O O O Si O O O O O O O Hf O O Hf O O O Hf Hf O Hf O Hf Hf Hf Hf O Hf O O Hf O O O Hf Hf Hf O O O O O O O O O O O O Hf Hf O Hf Hf O O O Hf O O Hf O O O O O Hf O O O O O O Hf O O Hf O O O O Hf O V O V O O W O O W O O O O V O V O O O W O O O O W O O O O", "tags": "000000101001100110010111001110000001011111110011010100101011101010111111111211222211112211212122112222211112221211221211111121212122122122112222111111111111111111111111111111", "positions_angstrom": [[5.554, 1.892, 6.028], [6.562, 4.452, 5.519], [10.26, 9.547, 7.465], [0.335, 1.472, 8.584], [4.855, 10.169, 7.392], [3.696, 0.195, 5.051], [9.612, 4.647, 11.425], [0.95, 10.071, 5.138], [1.796, 8.306, 11.958], [6.982, 8.707, 7.493], [5.445, 3.518, 6.322], [3.914, 6.849, 10.746], [4.834, 1.023, 11.176], [2.313, 3.588, 5.955], [0.058, 5.784, 7.73], [3.448, 7.538, 9.365], [0.793, 2.85, 11.986], [0.138, 5.9, 6.116], [1.889, 1.726, 8.187], [4.554, 7.44, 12.104], [4.656, 7.613, 8.297], [2.245, 6.715, 8.706], [1.562, 6.991, 12.968], [8.049, 3.827, 9.425], [2.177, 0.62, 5.511], [10.296, 10.442, 8.793], [7.13, 4.361, 11.869], [2.313, 0.44, 11.597], [8.435, 2.171, 11.319], [8.821, 9.131, 5.434], [3.919, 3.954, 5.864], [5.776, 3.847, 7.912], [0.394, 7.495, 5.766], [2.238, 0.575, 7.12], [6.264, 9.827, 5.252], [5.686, 10.136, 11.188], [7.304, 8.705, 5.879], [3.333, 1.586, 10.942], [0.923, 5.866, 9.109], [10.405, 6.868, 12.763], [8.847, 0.145, 9.558], [6.261, 5.69, 9.843], [3.064, 9.065, 9.795], [1.81, 4.068, 11.469], [7.601, 5.665, 5.962], [6.919, 4.729, 8.716], [8.552, 0.58, 11.099], [5.842, 6.555, 12.398], [7.612, 5.646, 7.584], [3.502, 7.107, 13.305], [9.173, 5.46, 5.515], [8.686, 10.332, 16.941], [2.057, 3.175, 7.503], [10.387, 9.056, 5.922], [0.648, 9.687, 9.93], [5.102, 0.3, 5.908], [6.822, 5.87, 11.364], [5.566, 8.991, 8.258], [1.429, 4.525, 9.931], [1.916, 9.488, 10.886], [8.349, 3.709, 11.022], [7.103, 7.134, 5.425], [1.892, 5.403, 12.394], [1.957, 2.213, 5.089], [9.683, 6.293, 11.46], [1.336, 4.87, 5.605], [5.876, 9.504, 9.727], [8.156, 6.795, 11.326], [3.174, 3.121, 11.474], [0.005, 6.718, 10.128], [2.944, 1.604, 9.381], [7.196, 10.425, 11.685], [0.503, 3.509, 15.738], [3.21, 9.099, 19.309], [5.941, 0.318, 16.331], [1.284, 7.076, 23.416], [4.664, 6.832, 21.337], [6.701, 3.653, 19.415], [8.283, 5.71, 24.892], [10.034, 4.411, 24.521], [4.786, 1.827, 23.419], [4.786, 5.708, 24.888], [4.783, 2.832, 19.588], [8.294, 1.378, 21.198], [1.317, 2.753, 19.611], [8.331, 7.963, 19.535], [6.532, 9.66, 24.518], [6.536, 4.414, 24.519], [10.056, 6.806, 19.523], [6.667, 0.208, 20.817], [6.532, 8.187, 23.126], [1.21, 4.26, 20.98], [1.283, 1.825, 23.421], [1.18, 1.525, 21.295], [1.282, 8.516, 24.942], [8.282, 0.458, 24.896], [3.077, 0.075, 20.784], [10.003, 0.099, 20.827], [10.032, 9.662, 24.519], [3.034, 2.937, 23.135], [10.034, 2.937, 23.133], [8.28, 8.517, 24.938], [4.787, 3.267, 24.946], [1.612, 7.506, 14.569], [8.308, 4.322, 21.372], [3.0, 1.514, 19.423], [3.194, 6.741, 19.383], [4.78, 0.458, 24.891], [10.034, 8.187, 23.129], [3.034, 8.188, 23.129], [3.417, 9.684, 15.258], [8.283, 7.075, 23.414], [9.961, 5.35, 20.911], [1.192, 9.781, 17.142], [4.783, 7.076, 23.415], [3.035, 4.411, 24.521], [10.428, 1.181, 19.054], [1.284, 5.706, 24.89], [7.178, 9.635, 18.866], [6.725, 5.255, 20.817], [4.952, 9.395, 20.917], [1.279, 9.511, 20.854], [1.344, 7.929, 19.414], [8.14, 6.823, 21.23], [8.284, 3.268, 24.946], [1.245, 3.387, 17.62], [10.031, 5.658, 22.934], [0.163, 1.425, 16.485], [8.284, 1.825, 23.421], [4.857, 1.5, 21.29], [1.283, 3.265, 24.949], [3.026, 0.409, 22.935], [4.838, 4.332, 20.993], [3.034, 5.66, 22.935], [10.029, 0.409, 22.936], [3.008, 5.364, 20.836], [4.783, 8.516, 24.942], [6.531, 0.41, 22.935], [1.999, 0.486, 15.64], [8.31, 9.352, 21.043], [1.28, 0.457, 24.893], [6.535, 5.66, 22.932], [6.536, 2.938, 23.132], [3.032, 9.663, 24.52], [2.684, 4.268, 15.779], [0.476, 6.975, 15.96], [9.967, 9.232, 19.059], [10.289, 0.157, 17.583], [3.006, 3.968, 19.249], [1.644, 2.264, 14.432], [3.913, 7.93, 15.084], [9.083, 4.123, 16.737], [9.783, 3.76, 19.353], [7.038, 0.544, 17.598], [4.9, 9.027, 12.078], [7.888, 5.69, 18.787], [1.394, 6.799, 21.233], [4.78, 3.499, 17.583], [4.568, 7.901, 19.924], [3.779, 7.045, 16.54], [3.137, 3.438, 17.124], [9.628, 2.417, 14.21], [0.786, 0.001, 14.077], [5.935, 1.143, 19.064], [8.325, 3.962, 18.324], [9.824, 0.328, 12.083], [6.066, 7.421, 19.304], [7.759, 2.244, 17.621], [0.226, 5.372, 15.302], [0.269, 1.532, 13.219], [3.113, 1.79, 16.617], [5.593, 8.025, 14.807], [9.582, 7.737, 16.054], [1.204, 7.095, 17.504]]}, "structure_after_r2SCAN": {"cell_angstrom": [10.5, 10.5, 30.0], "elements": "O O O O O O O O O O Si O O Si O Si O Si Si Si O O Si O Si Si O O O O O O O O O Si Si Si Si O O O O Si Si Si Si O O O O O O Si O Si Si Si O Si Si O O O Si O O O O O O O Hf O O Hf O O O Hf Hf O Hf O Hf Hf Hf Hf O Hf O O Hf O O O Hf Hf Hf O O O O O O O O O O O O Hf Hf O Hf Hf O O O Hf O O Hf O O O O O Hf O O O O O O Hf O O Hf O O O O Hf O V O V O O W O O W O O O O V O V O O O W O O O O W O O O O", "tags": "000000101001100110010111001110000001011111110011010100101011101010111111111211222211112211212122112222211112221211221211111121212122122122112222111111111111111111111111111111", "positions_angstrom": [[5.554, 1.892, 6.028], [6.562, 4.452, 5.519], [10.26, 9.547, 7.465], [0.335, 1.472, 8.584], [4.855, 10.169, 7.392], [3.696, 0.195, 5.051], [9.595, 4.578, 11.444], [0.95, 10.071, 5.138], [1.74, 8.234, 11.991], [6.982, 8.707, 7.493], [5.445, 3.518, 6.322], [3.933, 6.81, 10.76], [4.803, 0.964, 11.192], [2.313, 3.588, 5.955], [0.058, 5.784, 7.73], [3.456, 7.477, 9.373], [0.75, 2.769, 12.125], [0.138, 5.9, 6.116], [1.889, 1.726, 8.187], [4.543, 7.393, 12.132], [4.656, 7.613, 8.297], [2.274, 6.593, 8.746], [1.543, 6.876, 12.971], [8.038, 3.81, 9.422], [2.177, 0.62, 5.511], [10.296, 10.442, 8.793], [7.103, 4.315, 11.859], [2.284, 0.359, 11.61], [8.412, 2.125, 11.31], [8.821, 9.131, 5.434], [3.919, 3.954, 5.864], [5.776, 3.847, 7.912], [0.394, 7.495, 5.766], [2.238, 0.575, 7.12], [6.264, 9.827, 5.252], [5.665, 10.087, 11.208], [7.304, 8.705, 5.879], [3.297, 1.506, 10.953], [0.918, 5.785, 9.123], [10.387, 6.762, 12.795], [8.837, 0.134, 9.544], [6.259, 5.681, 9.85], [3.023, 8.984, 9.816], [1.745, 3.961, 11.49], [7.601, 5.665, 5.962], [6.919, 4.729, 8.716], [8.526, 0.537, 11.087], [5.835, 6.514, 12.426], [7.612, 5.646, 7.584], [3.454, 7.024, 13.295], [9.173, 5.46, 5.515], [8.453, 9.807, 17.076], [2.057, 3.175, 7.503], [10.387, 9.056, 5.922], [0.629, 9.656, 9.926], [5.102, 0.3, 5.908], [6.808, 5.833, 11.378], [5.566, 8.991, 8.258], [1.356, 4.409, 9.944], [1.876, 9.408, 10.902], [8.325, 3.664, 11.018], [7.103, 7.134, 5.425], [1.874, 5.309, 12.382], [1.957, 2.213, 5.089], [9.672, 6.22, 11.475], [1.336, 4.87, 5.605], [5.854, 9.477, 9.739], [8.153, 6.74, 11.341], [3.113, 3.03, 11.49], [0.018, 6.643, 10.157], [2.928, 1.554, 9.388], [7.178, 10.382, 11.688], [0.291, 3.152, 15.957], [2.956, 8.524, 19.5], [5.691, -0.239, 16.549], [1.041, 6.427, 23.607], [4.458, 6.212, 21.5], [6.482, 3.077, 19.61], [8.041, 5.062, 25.083], [9.791, 3.762, 24.712], [4.543, 1.178, 23.61], [4.543, 5.059, 25.079], [4.554, 2.238, 19.786], [8.053, 0.758, 21.377], [1.07, 2.164, 19.782], [8.106, 7.389, 19.703], [6.289, 9.011, 24.709], [6.294, 3.766, 24.71], [9.822, 6.223, 19.711], [6.44, -0.406, 21.004], [6.29, 7.539, 23.317], [0.958, 3.65, 21.155], [1.04, 1.177, 23.611], [0.932, 0.91, 21.472], [1.04, 7.867, 25.132], [8.039, -0.191, 25.086], [2.828, -0.515, 20.974], [9.77, -0.499, 20.983], [9.789, 9.013, 24.71], [2.792, 2.288, 23.326], [9.791, 2.289, 23.324], [8.038, 7.868, 25.129], [4.544, 2.619, 25.136], [1.578, 7.18, 14.634], [8.072, 3.715, 21.592], [2.759, 0.938, 19.628], [2.939, 6.148, 19.564], [4.538, -0.191, 25.082], [9.791, 7.538, 23.32], [2.791, 7.54, 23.32], [3.226, 9.375, 15.425], [8.04, 6.427, 23.605], [9.714, 4.748, 21.102], [0.939, 9.322, 17.172], [4.54, 6.427, 23.605], [2.792, 3.762, 24.712], [10.206, 0.619, 19.209], [1.042, 5.058, 25.08], [7.008, 9.101, 19.051], [6.489, 4.632, 21.044], [4.709, 8.79, 21.115], [1.023, 8.896, 21.044], [1.099, 7.345, 19.603], [7.881, 6.209, 21.399], [8.042, 2.62, 25.136], [0.981, 2.925, 17.843], [9.788, 5.01, 23.124], [-0.099, 0.987, 16.618], [8.041, 1.176, 23.612], [4.615, 0.871, 21.479], [1.04, 2.616, 25.139], [2.784, -0.239, 23.125], [4.587, 3.707, 21.203], [2.791, 5.012, 23.126], [9.787, -0.24, 23.126], [2.764, 4.773, 21.025], [4.541, 7.867, 25.133], [6.288, -0.239, 23.126], [1.74, 0.117, 15.741], [8.099, 8.729, 21.236], [1.038, -0.192, 25.084], [6.293, 5.011, 23.122], [6.294, 2.289, 23.322], [2.79, 9.014, 24.71], [2.468, 3.912, 16.088], [0.403, 6.628, 16.008], [9.739, 8.675, 19.184], [10.056, -0.34, 17.69], [2.772, 3.392, 19.442], [1.484, 2.003, 14.627], [3.783, 7.651, 15.177], [8.874, 3.668, 16.916], [9.48, 3.2, 19.518], [6.821, 0.012, 17.779], [4.893, 8.977, 12.11], [7.608, 5.162, 18.967], [1.143, 6.172, 21.432], [4.563, 2.99, 17.824], [4.314, 7.33, 20.102], [3.64, 6.703, 16.595], [2.906, 2.992, 17.376], [9.493, 2.178, 14.272], [0.686, -0.226, 14.057], [5.724, 0.574, 19.264], [8.047, 3.45, 18.469], [9.79, 0.253, 12.07], [5.773, 6.938, 19.406], [7.501, 1.728, 17.732], [0.074, 5.007, 15.444], [0.206, 1.385, 13.288], [2.823, 1.362, 16.838], [5.465, 7.797, 14.914], [9.533, 7.421, 15.962], [0.973, 6.699, 17.631]]}, "notes_on_the_results": {"note": "This is one small cell. Its step scatters from cell to cell by 0.6 to 1.2 V, depending on the layer, so only the mean of many is a prediction. A state's shares are as the DFT code divides it among the atoms, and another division would give other shares. In 26 of the 107 cells in the mean, cutting 3 bonds or fewer would part the two films. The other 81 have a mean shift of −0.27 ± 0.08 V."}, "run_times": ["melt and quench of 2 cells with the learned potential PET-MAD, 64 runs (174 atoms): 2,150 to 5,982 s each on 4 vCPUs (AMD EPYC, Intel Xeon).", "r²SCAN relaxation, 128 runs (174 atoms): 134 to 1,128 s each on 16 vCPUs (AMD EPYC, Intel Xeon).", "HSE06 single point (174 atoms): 727 s on 16 vCPUs (AMD EPYC)."]}